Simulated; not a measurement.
{"formula": "Ca2Cu", "space_group": "Pnma", "property": "one free layer's structure and bands, and the energy to peel it off the crystal", "method": {"name": "r²SCAN+rVV10", "program": "dft", "known_error": "In our tests its exfoliation energies lay within the wide scatter of measurements for three crystals and 35% under the one measurement for a fourth, and of gapless layers only graphene has been compared, whose work function it put 0.3 eV too low."}, "notes": ["Those differ slightly, which adds to the error of any difference between the runs, and can by itself fail a check.", "The layer's values leave out spin–orbit coupling.", "The layer was relaxed with about 14 Å of vacuum between its images, keeping its symmetry, and wasn't tested for distortions or unstable vibrations. Its cell is converged to about 0.3% by its stress, with any steps made between relaxations in fixed cells.", "The space group and the ground state are the bulk crystal's, as are the sizes of the errors in the later notes, though their warnings about the method hold for the layer too."], "caution": "Some of these results are doubtful; see the notes after them.", "structure": {"free_layer": {"layer_group_in_its_standard_setting": "p2_1/m11", "cell": {"a": 4.182, "b": 5.903, "gamma": 90.0}, "columns": ["element", "x", "y", "height_Å"], "atoms": [["Ca", 0.25, 0.8733, -2.362], ["Ca", 0.75, 0.3678, -1.242], ["Ca", 0.25, 0.6322, 1.242], ["Ca", 0.75, 0.1267, 2.362], ["Cu", 0.75, 0.8912, -0.28], ["Cu", 0.25, 0.1088, 0.28]], "relaxed_in": "r²SCAN+rVV10"}, "bulk_crystal": {"cell": {"a": 6.053, "b": 4.128, "c": 14.454}, "sites": [["Ca", "4c", 0.1326, 0.25, 0.1646], ["Ca", "4c", 0.3649, 0.25, 0.909], ["Cu", "4c", 0.3952, 0.25, 0.5152]], "relaxed_in": "r²SCAN+rVV10", "starting_structure": "a calculated one from the Materials Project"}}, "values": {"exfoliation_energy_meV_per_Å2": 61.5, "exfoliation_energy_meV_per_atom": 256, "layer_band_gap_eV": 0.0, "layer_states_at_fermi_level_per_eV_per_atom": 0.63, "layer_work_function_eV": 3.01, "layer_magnetic_order": "none", "layer_thickness_between_outermost_nuclei_Å": 4.72, "layer_strain_when_freed_percent": {"least": -2.5, "greatest": 1.3}, "layer_spacing_in_the_crystal_Å": 7.23, "shortest_contact_between_layers_Å": 3.91}, "ground_state": {"method": "r²SCAN+rVV10", "program": "dft", "energy_above_hull_meV_per_atom": 0, "magnetic_order": "none"}, "notes_on_the_results": {"notes": ["The shortest contact between the crystal's layers is Ca–Ca, which may be partly a chemical bond, unlike those in the van der Waals crystals of our tests."]}, "run_times": {"this_property": ["r²SCAN+rVV10 single point, 8 runs: from 21 s to 53 s (both of those: 12 atoms, 630 k-points) on 16 vCPUs, summing to 4.9 min.", "r²SCAN+rVV10 single point (6 atoms, 126 k-points, cell with vacuum): 21 s on 4 vCPUs (Intel Xeon).", "r²SCAN+rVV10 relaxation in a fixed cell, 5 runs (6 atoms, 126 k-points, spin-polarised, cell with vacuum): from 27 s (3 steps) to 36 s (4 steps) on 16 vCPUs (AMD EPYC), summing to 2.6 min.", "r²SCAN+rVV10 single point (6 atoms, 130 k-points, cell with vacuum): 45 s on 4 vCPUs (Intel Xeon).", "r²SCAN+rVV10 single point with band energies (6 atoms, 130 k-points, bands at 169 k-points, cell with vacuum): 24 s on 16 vCPUs (AMD EPYC).", "Together these used 2.2 vCPU-hours."]}}